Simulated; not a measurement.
{"material": "amorphous Sc₀.₇Tb₀.₃O₁.₅ on SiGe", "family": "amorphous insulators on silicon, germanium and other cubic channels", "design": {"channel": "SiGe", "host": "Sc", "guest": "Tb", "share": 0.3, "nitrogen": 0}, "what": "one periodic stack of amorphous Sc₀.₇Tb₀.₃O₁.₅ and SiGe(001), with two interfaces", "formula": "Sc35Tb15Ge44O91Si44", "method": "A stack is periodic, with two abrupt interfaces on SiGe(001), and has no native oxide, interlayer, hydrogen or fixed charge. The insulator has just enough extra anions to take the electrons of the faces' cut bonds. The channel is an unstrained, ordered cell of eight atoms, and not a random alloy. The insulator was melted and quenched between the faces by the learned potential PET-MAD, with every mass set to 25 u, under restraints that keep the channel whole, its back bonds free of anions, the anions apart and the film unpolarised. Then r²SCAN relaxed it for up to about eight steps at one k-point, with the channel's inner planes held, and lined up the two sides by the potentials at their atoms. The insulator's edges are medians over 6 cells of the glass alone, which PET-MAD quenched and r²SCAN relaxed. They are from PBE0 with 1/ε∞ of exact exchange, in one snapshot of PET-MAD's zero-point and 300 K vibrations. The channel's edges are HSE06's at r²SCAN's lattice, with the valence edge raised as spin–orbit coupling raises r²SCAN's. The code is our DFT code, but for the channel's lattice and spin–orbit shift and the glass's ε∞, which are VASP's.", "check_against_measurements": {"summary": "This method failed its check, against internal photoemission from one group on 12 channels and photoemission from seven groups on silicon. Between channels, a change in the insulator's conduction edge over the channel's valence edge was 0.68 eV off (root mean square), where 0.5 was allowed and predicting no change gives 0.70. A change of insulator was 0.69 eV off for electrons, against 0.64, and 0.87 for holes, against 0.92. Without silica, both were about twice as far off as predicting no change. Against internal photoemission, the conduction edges of insulators other than silica lay 0.5 eV too low on silicon, on average, and 0.5 eV too high on germanium. Barriers for holes were 0.7 eV too high on average, and Al₂O₃'s and HfO₂'s on silicon 0.9 to 2.3 eV too high. Nine of the alloy channels weren't compared, SiGe among them. The channel's gap, which the barrier for electrons subtracts, is unchecked, as are the density, the permittivity and the bonds.", "properties": {}}, "known_limit": "Where our DFT code holds a lanthanide's 4f shell in the core, it uses pslibrary's PAW files with an added f projector. That projector was set by agreement with VASP, so a repeat in VASP isn't wholly independent.", "caveats": ["The potential feels no long-range field, and it sets where the ions near the interface end up, and so the interface's dipole. Melting eight pairs again in r²SCAN moved their mean barriers by up to 0.7 eV, and the standard errors leave that out.", "A stack has a gap if r²SCAN gives it over 0.3 eV at its one k-point. The others are averaged in, and the mean is unsound if they are the majority.", "The learned potential treated Tb as Y. DFT has Tb with its 4f shell in the core, so the edges leave out any 4f levels.", "By our own rule, a cell is partly crystallised if its cations' strongest Bragg peak is over half a perfect crystal's. Glassy ones have 0.15 to 0.4 of it, and some lie between.", "The hybrid's gaps of these glasses can miss those of real films by about 2 eV either way. Silica's is 9.9 eV against a measured 8.9 (Afanas'ev and Stesmans, 2000)."], "this_stack": {"electron_barrier_ev": 1.982, "hole_barrier_ev": 2.87, "r2scan_gap_at_one_k_point_ev": 1.1}, "mean_of_all_stacks": {"electron_barrier_ev": 2.136, "hole_barrier_ev": 2.717, "percent_with_a_gap": 80.0}, "partly_crystallised": false, "strongest_bragg_peak_of_the_cations": 0.351, "mean_atom_of_the_channel_faces": {"bonds_to_insulator_anions": 2.0, "bonds_to_insulator_cations": 0.0, "bonds_along_the_face": 0.0, "share_with_under_four_bonds": 0.0}, "largest_force_left_ev_angstrom": 0.036, "quench_ps": 13.8, "structure_from_learned_potential": {"lattice_angstrom": [[11.106, 0.0, 0.0], [0.0, 11.106, 0.0], [0.0, 0.0, 31.114]], "sites_fractional": [["Si", 0.0311, 0.0213, 0.4471], ["Ge", 0.2441, 0.2369, 0.4498], ["Si", 0.9665, 0.4703, 0.447], ["Ge", 0.2498, 0.7579, 0.4471], ["Si", 0.4688, 0.9661, 0.4459], ["Ge", 0.7486, 0.2583, 0.4405], ["Si", 0.5356, 0.5194, 0.4472], ["Ge", 0.7305, 0.7486, 0.4512], ["Si", 0.1188, 0.3736, 0.4049], ["Ge", 0.3812, 0.1229, 0.4032], ["Si", 0.1244, 0.8808, 0.4003], ["Ge", 0.3801, 0.6181, 0.4057], ["Si", 0.6202, 0.3836, 0.3972], ["Ge", 0.88, 0.1167, 0.4029], ["Si", 0.6131, 0.8705, 0.4013], ["Ge", 0.8798, 0.6319, 0.4058], ["Si", 0.0019, 0.2475, 0.3581], ["Ge", 0.25, 0.0037, 0.3564], ["Si", 0.0037, 0.7508, 0.3583], ["Ge", 0.2456, 0.4992, 0.3597], ["Si", 0.502, 0.2491, 0.3571], ["Ge", 0.7442, 0.9973, 0.3584], ["Si", 0.4969, 0.7442, 0.3572], ["Ge", 0.7534, 0.5077, 0.3568], ["Si", 0.1223, 0.125, 0.3123], ["Ge", 0.3778, 0.375, 0.3123], ["Si", 0.1223, 0.625, 0.3123], ["Ge", 0.3778, 0.875, 0.3123], ["Si", 0.6223, 0.125, 0.3123], ["Ge", 0.8778, 0.375, 0.3123], ["Si", 0.6223, 0.625, 0.3123], ["Ge", 0.8778, 0.875, 0.3123], ["Si", 0.0027, 0.0, 0.2677], ["Ge", 0.2472, 0.25, 0.2677], ["Si", 0.0027, 0.5, 0.2677], ["Ge", 0.2472, 0.75, 0.2677], ["Si", 0.5027, 0.0, 0.2677], ["Ge", 0.7472, 0.25, 0.2677], ["Si", 0.5027, 0.5, 0.2677], ["Ge", 0.7472, 0.75, 0.2677], ["Si", 0.1223, 0.375, 0.2231], ["Ge", 0.3778, 0.125, 0.2231], ["Si", 0.1223, 0.875, 0.2231], ["Ge", 0.3778, 0.625, 0.2231], ["Si", 0.6223, 0.375, 0.2231], ["Ge", 0.8778, 0.125, 0.2231], ["Si", 0.6223, 0.875, 0.2231], ["Ge", 0.8778, 0.625, 0.2231], ["Si", 0.0027, 0.25, 0.1785], ["Ge", 0.2472, 0.0, 0.1785], ["Si", 0.0027, 0.75, 0.1785], ["Ge", 0.2472, 0.5, 0.1785], ["Si", 0.5027, 0.25, 0.1785], ["Ge", 0.7472, 0.0, 0.1785], ["Si", 0.5027, 0.75, 0.1785], ["Ge", 0.7472, 0.5, 0.1785], ["Si", 0.1223, 0.125, 0.1339], ["Ge", 0.3778, 0.375, 0.1339], ["Si", 0.1223, 0.625, 0.1339], ["Ge", 0.3778, 0.875, 0.1339], ["Si", 0.6223, 0.125, 0.1339], ["Ge", 0.8778, 0.375, 0.1339], ["Si", 0.6223, 0.625, 0.1339], ["Ge", 0.8778, 0.875, 0.1339], ["Si", 0.9988, 0.0096, 0.0859], ["Ge", 0.2427, 0.2539, 0.0877], ["Si", 0.0011, 0.5013, 0.0858], ["Ge", 0.243, 0.7547, 0.0873], ["Si", 0.5049, 0.0003, 0.089], ["Ge", 0.751, 0.2489, 0.0845], ["Si", 0.5014, 0.5039, 0.092], ["Ge", 0.7467, 0.7489, 0.089], ["Si", 0.1161, 0.375, 0.0383], ["Ge", 0.3887, 0.1351, 0.0469], ["Si", 0.1221, 0.8881, 0.0414], ["Ge", 0.3811, 0.6259, 0.0475], ["Si", 0.6198, 0.3884, 0.0464], ["Ge", 0.8797, 0.1292, 0.0321], ["Si", 0.6211, 0.8721, 0.0443], ["Ge", 0.8794, 0.6351, 0.0413], ["Si", 0.0322, 0.2362, 0.9842], ["Ge", 0.2544, 0.0323, 0.9982], ["Si", 0.9846, 0.7791, 0.9978], ["Ge", 0.2784, 0.4833, 0.0012], ["Si", 0.4901, 0.2784, 0.0026], ["Ge", 0.7547, 0.9656, 0.9909], ["Si", 0.5044, 0.7416, 0.0011], ["Ge", 0.7169, 0.5345, 0.9981], ["Sc", 0.0986, 0.7816, 0.7598], ["O", 0.5011, 0.0901, 0.8848], ["O", 0.3223, 0.8777, 0.8782], ["O", 0.4211, 0.8087, 0.9658], ["O", 0.489, 0.4304, 0.4831], ["Tb", 0.7299, 0.053, 0.8755], ["O", 0.1139, 0.3342, 0.689], ["O", 0.6257, 0.4957, 0.6495], ["O", 0.2134, 0.6101, 0.8735], ["O", 0.4658, 0.6694, 0.5395], ["O", 0.0764, 0.1207, 0.7539], ["Sc", 0.4057, 0.7606, 0.8349], ["Sc", 0.0655, 0.7512, 0.6502], ["O", 0.0692, 0.912, 0.8057], ["O", 0.8493, 0.0334, 0.732], ["O", 0.4393, 0.631, 0.6249], ["O", 0.4688, 0.3131, 0.6768], ["O", 0.1344, 0.3453, 0.8252], ["Sc", 0.8174, 0.8138, 0.6988], ["O", 0.5904, 0.1559, 0.5756], ["Sc", 0.4811, 0.9307, 0.9182], ["O", 0.9808, 0.1393, 0.6554], ["O", 0.917, 0.1622, 0.8341], ["O", 0.3369, 0.0295, 0.9483], ["O", 0.7294, 0.2475, 0.8761], ["O", 0.6369, 0.6164, 0.463], ["O", 0.6761, 0.8895, 0.6679], ["Sc", 0.6381, 0.3391, 0.9159], ["O", 0.9924, 0.9546, 0.49], ["O", 0.7056, 0.2199, 0.4945], ["Sc", 0.3003, 0.5261, 0.6015], ["Tb", 0.8453, 0.3838, 0.5356], ["O", 0.0748, 0.8333, 0.8898], ["O", 0.8825, 0.749, 0.6409], ["Tb", 0.7494, 0.2789, 0.8036], ["O", 0.4589, 0.6714, 0.8912], ["O", 0.4409, 0.4136, 0.5822], ["O", 0.6688, 0.0677, 0.8077], ["O", 0.2438, 0.0996, 0.6838], ["O", 0.5668, 0.2361, 0.9615], ["O", 0.1476, 0.1143, 0.8852], ["Sc", 0.6198, 0.0186, 0.6205], ["O", 0.2717, 0.2143, 0.6074], ["O", 0.175, 0.7339, 0.4967], ["O", 0.9878, 0.5467, 0.6732], ["Sc", 0.8019, 0.5667, 0.6438], ["Sc", 0.2845, 0.2723, 0.6702], ["O", 0.8131, 0.0025, 0.5814], ["Sc", 0.1233, 0.8937, 0.533], ["O", 0.555, 0.6764, 0.8042], ["O", 0.7011, 0.8232, 0.7554], ["O", 0.2971, 0.8947, 0.5579], ["Sc", 0.9426, 0.7711, 0.8539], ["O", 0.9709, 0.2546, 0.569], ["Sc", 0.1751, 0.2469, 0.5554], ["O", 0.6729, 0.9683, 0.9404], ["O", 0.3205, 0.1181, 0.8272], ["Sc", 0.9375, 0.0317, 0.7895], ["O", 0.5222, 0.0113, 0.4913], ["O", 0.2144, 0.9072, 0.731], ["Sc", 0.5061, 0.2851, 0.7405], ["O", 0.2826, 0.5518, 0.9502], ["Sc", 0.6331, 0.6235, 0.9046], ["O", 0.2953, 0.2826, 0.7523], ["Tb", 0.0689, 0.609, 0.5498], ["Tb", 0.8953, 0.529, 0.7576], ["O", 0.1236, 0.0641, 0.5626], ["Sc", 0.33, 0.1512, 0.8978], ["O", 0.6676, 0.4065, 0.5602], ["O", 0.1042, 0.9267, 0.6377], ["O", 0.1023, 0.4959, 0.7576], ["O", 0.7496, 0.8255, 0.5004], ["O", 0.3356, 0.3225, 0.8864], ["Sc", 0.4504, 0.8392, 0.5342], ["O", 0.3812, 0.3643, 0.9854], ["Sc", 0.3425, 0.7835, 0.736], ["Sc", 0.6876, 0.808, 0.8212], ["O", 0.6802, 0.6782, 0.6053], ["O", 0.9102, 0.3305, 0.7563], ["O", 0.1937, 0.6958, 0.7043], ["Sc", 0.3278, 0.308, 0.8192], ["Tb", 0.693, 0.0331, 0.5245], ["O", 0.1574, 0.426, 0.5733], ["Sc", 0.5453, 0.4868, 0.811], ["O", 0.7638, 0.7, 0.8681], ["O", 0.9081, 0.5213, 0.5837], ["Tb", 0.0089, 0.3785, 0.6274], ["O", 0.5209, 0.4895, 0.7416], ["Sc", 0.167, 0.9541, 0.8581], ["O", 0.0719, 0.7065, 0.967], ["Sc", 0.4916, 0.0385, 0.8199], ["Tb", 0.6489, 0.0254, 0.73], ["Tb", 0.6269, 0.3083, 0.6279], ["O", 0.73, 0.4812, 0.7943], ["O", 0.5605, 0.4684, 0.8797], ["O", 0.357, 0.491, 0.8226], ["O", 0.5191, 0.307, 0.8064], ["Tb", 0.8053, 0.8014, 0.5748], ["O", 0.84, 0.9121, 0.8364], ["Tb", 0.2846, 0.073, 0.7557], ["Sc", 0.0977, 0.3055, 0.7573], ["O", 0.8779, 0.8623, 0.9763], ["Sc", 0.6187, 0.6533, 0.7427], ["O", 0.4773, 0.1032, 0.7496], ["O", 0.9943, 0.5038, 0.4963], ["O", 0.0023, 0.7915, 0.5613], ["O", 0.6803, 0.2367, 0.7399], ["Sc", 0.0746, 0.0156, 0.6943], ["O", 0.6018, 0.8948, 0.5693], ["O", 0.2941, 0.4651, 0.6617], ["O", 0.8585, 0.3712, 0.4588], ["O", 0.9929, 0.6679, 0.8019], ["O", 0.414, 0.8945, 0.7857], ["Sc", 0.5599, 0.5612, 0.5773], ["O", 0.9952, 0.2786, 0.9365], ["O", 0.7775, 0.6306, 0.7104], ["Tb", 0.4999, 0.2954, 0.5315], ["O", 0.144, 0.1422, 0.9817], ["O", 0.4895, 0.7124, 0.7028], ["O", 0.6799, 0.1386, 0.6633], ["Sc", 0.3618, 0.5052, 0.8921], ["Sc", 0.9708, 0.0801, 0.5963], ["O", 0.1262, 0.1278, 0.4598], ["O", 0.9914, 0.8396, 0.7121], ["O", 0.7242, 0.4837, 0.9432], ["Sc", 0.4692, 0.5113, 0.6782], ["Sc", 0.1831, 0.5542, 0.8148], ["O", 0.6075, 0.6554, 0.9758], ["O", 0.2938, 0.2558, 0.5043], ["Tb", 0.8436, 0.2205, 0.6986], ["O", 0.5639, 0.8847, 0.8578], ["O", 0.1639, 0.6461, 0.6106], ["Sc", 0.1507, 0.5236, 0.697], ["Tb", 0.2278, 0.7365, 0.9268], ["O", 0.4556, 0.9404, 0.6378], ["O", 0.2618, 0.7084, 0.7892], ["Sc", 0.0402, 0.2458, 0.8724], ["Sc", 0.5381, 0.7778, 0.6411], ["O", 0.3729, 0.8632, 0.4646], ["Tb", 0.2767, 0.0112, 0.6163], ["O", 0.821, 0.3615, 0.6481]]}, "structure_after_r2scan": {"lattice_angstrom": [[11.106, 0.0, 0.0], [0.0, 11.106, 0.0], [0.0, 0.0, 31.114]], "sites_fractional": [["Si", 0.0266, 0.0203, 0.4478], ["Ge", 0.2405, 0.2326, 0.4501], ["Si", 0.9667, 0.4684, 0.4467], ["Ge", 0.2504, 0.76, 0.4464], ["Si", 0.4707, 0.9655, 0.4459], ["Ge", 0.7485, 0.2585, 0.4404], ["Si", 0.5344, 0.5171, 0.4476], ["Ge", 0.7284, 0.745, 0.4504], ["Si", 0.1194, 0.3714, 0.4053], ["Ge", 0.3804, 0.1229, 0.404], ["Si", 0.1227, 0.881, 0.401], ["Ge", 0.3784, 0.6181, 0.4067], ["Si", 0.6192, 0.3817, 0.3977], ["Ge", 0.8779, 0.1169, 0.4032], ["Si", 0.6132, 0.8686, 0.4013], ["Ge", 0.8798, 0.6313, 0.4063], ["Si", 0.0014, 0.2469, 0.358], ["Ge", 0.2494, 0.0026, 0.3566], ["Si", 0.003, 0.7507, 0.3581], ["Ge", 0.2458, 0.4982, 0.3596], ["Si", 0.5012, 0.2487, 0.3569], ["Ge", 0.7437, 0.9961, 0.358], ["Si", 0.4955, 0.7434, 0.3572], ["Ge", 0.753, 0.506, 0.357], ["Si", 0.1223, 0.125, 0.3123], ["Ge", 0.3778, 0.375, 0.3123], ["Si", 0.1223, 0.625, 0.3123], ["Ge", 0.3778, 0.875, 0.3123], ["Si", 0.6223, 0.125, 0.3123], ["Ge", 0.8778, 0.375, 0.3123], ["Si", 0.6223, 0.625, 0.3123], ["Ge", 0.8778, 0.875, 0.3123], ["Si", 0.0027, 0.0, 0.2677], ["Ge", 0.2472, 0.25, 0.2677], ["Si", 0.0027, 0.5, 0.2677], ["Ge", 0.2472, 0.75, 0.2677], ["Si", 0.5027, 0.0, 0.2677], ["Ge", 0.7472, 0.25, 0.2677], ["Si", 0.5027, 0.5, 0.2677], ["Ge", 0.7472, 0.75, 0.2677], ["Si", 0.1223, 0.375, 0.2231], ["Ge", 0.3778, 0.125, 0.2231], ["Si", 0.1223, 0.875, 0.2231], ["Ge", 0.3778, 0.625, 0.2231], ["Si", 0.6223, 0.375, 0.2231], ["Ge", 0.8778, 0.125, 0.2231], ["Si", 0.6223, 0.875, 0.2231], ["Ge", 0.8778, 0.625, 0.2231], ["Si", 0.0027, 0.25, 0.1785], ["Ge", 0.2472, 0.0, 0.1785], ["Si", 0.0027, 0.75, 0.1785], ["Ge", 0.2472, 0.5, 0.1785], ["Si", 0.5027, 0.25, 0.1785], ["Ge", 0.7472, 0.0, 0.1785], ["Si", 0.5027, 0.75, 0.1785], ["Ge", 0.7472, 0.5, 0.1785], ["Si", 0.1223, 0.125, 0.1339], ["Ge", 0.3778, 0.375, 0.1339], ["Si", 0.1223, 0.625, 0.1339], ["Ge", 0.3778, 0.875, 0.1339], ["Si", 0.6223, 0.125, 0.1339], ["Ge", 0.8778, 0.375, 0.1339], ["Si", 0.6223, 0.625, 0.1339], ["Ge", 0.8778, 0.875, 0.1339], ["Si", 0.9991, 0.0081, 0.0858], ["Ge", 0.2439, 0.2526, 0.088], ["Si", 0.0014, 0.4992, 0.0864], ["Ge", 0.2434, 0.7536, 0.0881], ["Si", 0.5051, 0.9992, 0.0899], ["Ge", 0.7524, 0.247, 0.0854], ["Si", 0.5016, 0.5028, 0.0925], ["Ge", 0.7475, 0.7469, 0.0897], ["Si", 0.1166, 0.3726, 0.0386], ["Ge", 0.3887, 0.1313, 0.0473], ["Si", 0.1226, 0.8839, 0.042], ["Ge", 0.3793, 0.623, 0.048], ["Si", 0.62, 0.3842, 0.0478], ["Ge", 0.8774, 0.1259, 0.0318], ["Si", 0.6196, 0.8688, 0.0458], ["Ge", 0.879, 0.6308, 0.0422], ["Si", 0.0327, 0.2312, 0.9865], ["Ge", 0.2538, 0.0275, 0.9997], ["Si", 0.9847, 0.7738, 0.9993], ["Ge", 0.2787, 0.4786, 0.0021], ["Si", 0.4905, 0.2755, 0.0042], ["Ge", 0.7539, 0.9575, 0.9931], ["Si", 0.506, 0.7366, 0.003], ["Ge", 0.7174, 0.5288, 0.0004], ["Sc", 0.0983, 0.7719, 0.7618], ["O", 0.5049, 0.0815, 0.8867], ["O", 0.3266, 0.8718, 0.8791], ["O", 0.4227, 0.8012, 0.9672], ["O", 0.4903, 0.4311, 0.485], ["Tb", 0.7286, 0.0441, 0.8777], ["O", 0.1108, 0.3254, 0.692], ["O", 0.6263, 0.4881, 0.6519], ["O", 0.228, 0.617, 0.8735], ["O", 0.4688, 0.6679, 0.5404], ["O", 0.0785, 0.1124, 0.7567], ["Sc", 0.4019, 0.7491, 0.8359], ["Sc", 0.0657, 0.7389, 0.652], ["O", 0.0687, 0.9012, 0.8087], ["O", 0.8517, 0.0296, 0.7341], ["O", 0.4391, 0.6199, 0.6256], ["O", 0.4679, 0.3048, 0.6782], ["O", 0.1379, 0.341, 0.8282], ["Sc", 0.8167, 0.8038, 0.6996], ["O", 0.5953, 0.1482, 0.576], ["Sc", 0.4828, 0.9192, 0.9185], ["O", 0.9842, 0.1289, 0.6566], ["O", 0.9208, 0.1544, 0.8363], ["O", 0.3359, 0.0203, 0.9497], ["O", 0.7322, 0.2404, 0.8788], ["O", 0.6368, 0.6132, 0.4634], ["O", 0.6755, 0.88, 0.6685], ["Sc", 0.6406, 0.3333, 0.9179], ["O", 0.9857, 0.9568, 0.4914], ["O", 0.7067, 0.2177, 0.4945], ["Sc", 0.3005, 0.5143, 0.6031], ["Tb", 0.8472, 0.3779, 0.5358], ["O", 0.0777, 0.8324, 0.8926], ["O", 0.8823, 0.7403, 0.6418], ["Tb", 0.7504, 0.2689, 0.8056], ["O", 0.4687, 0.67, 0.8932], ["O", 0.4425, 0.4039, 0.5832], ["O", 0.671, 0.0661, 0.8092], ["O", 0.2451, 0.0903, 0.6862], ["O", 0.5659, 0.231, 0.963], ["O", 0.1517, 0.1099, 0.8872], ["Sc", 0.6234, 0.01, 0.6203], ["O", 0.2636, 0.2098, 0.6097], ["O", 0.1758, 0.733, 0.4959], ["O", 0.9895, 0.5409, 0.6744], ["Sc", 0.8009, 0.5586, 0.6445], ["Sc", 0.2829, 0.2631, 0.6724], ["O", 0.8132, 0.9939, 0.5834], ["Sc", 0.1233, 0.8912, 0.5321], ["O", 0.5553, 0.6693, 0.8054], ["O", 0.7031, 0.815, 0.7565], ["O", 0.2975, 0.8919, 0.5573], ["Sc", 0.9474, 0.769, 0.8556], ["O", 0.9713, 0.2474, 0.5699], ["Sc", 0.1734, 0.2397, 0.5555], ["O", 0.6719, 0.9585, 0.9428], ["O", 0.3242, 0.1121, 0.8299], ["Sc", 0.9381, 0.0237, 0.7918], ["O", 0.5252, 0.0077, 0.4918], ["O", 0.2118, 0.8981, 0.7335], ["Sc", 0.5072, 0.2786, 0.742], ["O", 0.2821, 0.5462, 0.9507], ["Sc", 0.6395, 0.6178, 0.9069], ["O", 0.2957, 0.2752, 0.755], ["Tb", 0.0733, 0.605, 0.5495], ["Tb", 0.8954, 0.5223, 0.7598], ["O", 0.1236, 0.057, 0.5642], ["Sc", 0.3358, 0.1459, 0.8998], ["O", 0.6688, 0.4012, 0.5611], ["O", 0.1082, 0.9144, 0.6408], ["O", 0.1037, 0.4884, 0.7601], ["O", 0.7504, 0.8202, 0.5001], ["O", 0.3427, 0.3177, 0.8886], ["Sc", 0.4519, 0.8375, 0.5338], ["O", 0.3816, 0.3603, 0.9866], ["Sc", 0.3404, 0.7742, 0.7368], ["Sc", 0.6899, 0.7977, 0.8227], ["O", 0.6788, 0.6691, 0.6061], ["O", 0.9117, 0.3231, 0.7592], ["O", 0.1927, 0.6873, 0.706], ["Sc", 0.3314, 0.302, 0.8214], ["Tb", 0.7005, 0.0261, 0.5238], ["O", 0.1576, 0.4188, 0.5734], ["Sc", 0.5497, 0.4799, 0.8125], ["O", 0.7688, 0.6931, 0.8697], ["O", 0.9099, 0.5179, 0.5838], ["Tb", 0.013, 0.3745, 0.6278], ["O", 0.5214, 0.482, 0.7435], ["Sc", 0.1707, 0.9498, 0.8598], ["O", 0.0688, 0.6997, 0.9676], ["Sc", 0.4945, 0.0311, 0.8209], ["Tb", 0.6514, 0.0197, 0.7297], ["Tb", 0.6269, 0.3006, 0.6288], ["O", 0.7321, 0.4735, 0.7973], ["O", 0.5637, 0.4637, 0.882], ["O", 0.3602, 0.4852, 0.8248], ["O", 0.521, 0.3005, 0.8082], ["Tb", 0.806, 0.7924, 0.5749], ["O", 0.8405, 0.9056, 0.8375], ["Tb", 0.2864, 0.0636, 0.758], ["Sc", 0.0989, 0.2969, 0.7603], ["O", 0.8773, 0.8566, 0.9781], ["Sc", 0.6172, 0.648, 0.7435], ["O", 0.4797, 0.0966, 0.7521], ["O", 0.9967, 0.4985, 0.4963], ["O", 0.0057, 0.7881, 0.562], ["O", 0.6809, 0.2316, 0.7404], ["Sc", 0.0761, 0.0053, 0.6963], ["O", 0.6052, 0.8883, 0.5691], ["O", 0.2925, 0.4554, 0.6636], ["O", 0.8571, 0.3716, 0.4587], ["O", 0.9967, 0.6583, 0.8054], ["O", 0.4122, 0.8863, 0.7875], ["Sc", 0.5586, 0.554, 0.5768], ["O", 0.9964, 0.273, 0.9386], ["O", 0.7767, 0.6218, 0.7116], ["Tb", 0.5037, 0.2877, 0.5309], ["O", 0.1444, 0.1373, 0.9833], ["O", 0.4884, 0.7039, 0.7033], ["O", 0.684, 0.1301, 0.6643], ["Sc", 0.3687, 0.5019, 0.8936], ["Sc", 0.9702, 0.0738, 0.5973], ["O", 0.1232, 0.1247, 0.4621], ["O", 0.9899, 0.8296, 0.7146], ["O", 0.7276, 0.4777, 0.9457], ["Sc", 0.4692, 0.5031, 0.6796], ["Sc", 0.1838, 0.5459, 0.8172], ["O", 0.61, 0.6499, 0.9786], ["O", 0.2935, 0.2505, 0.5046], ["Tb", 0.8485, 0.2161, 0.6998], ["O", 0.5704, 0.881, 0.8586], ["O", 0.1655, 0.6361, 0.6121], ["Sc", 0.1505, 0.514, 0.6993], ["Tb", 0.23, 0.7346, 0.9297], ["O", 0.4568, 0.9319, 0.6371], ["O", 0.2631, 0.6978, 0.7896], ["Sc", 0.0419, 0.2389, 0.8748], ["Sc", 0.5376, 0.7692, 0.6411], ["O", 0.3743, 0.8629, 0.4646], ["Tb", 0.2753, 0.004, 0.6172], ["O", 0.8232, 0.356, 0.6481]]}, "definitions": "The barrier for holes is the channel's valence edge less the insulator's, and that for electrons is the insulator's conduction edge less the channel's. By our own rule, the glass's valence edge passes over one filled level for every 20 anions, which in oxides usually puts it 0.2 to 0.7 eV under the highest, and with nitrogen can put it further. Its conduction edge passes over up to as many empty levels that are spread over fewer than ten atoms.", "run_times": ["r²SCAN and HSE06 on the channel's crystal in our DFT code (8 atoms): 40 s on 16 vCPUs (AMD EPYC).", "melt, quench and vibrations of the glass with PET-MAD, 6 runs (100 atoms): 2,070 to 2,131 s each on 4 vCPUs (Intel Xeon).", "r²SCAN relaxation of the glass in our DFT code, 6 runs (100 atoms): 109 to 478 s each on 16 vCPUs (AMD EPYC).", "levels of the glass in our DFT code, once with HSE06 and twice with dielectric-dependent PBE0, 6 runs (100 atoms): 231 to 417 s each on 16 vCPUs (AMD EPYC, Intel Xeon).", "melt and quench of the insulator on the channel with PET-MAD, 10 runs (229 atoms): 654 to 1,283 s each on 16 vCPUs (AMD EPYC, Intel Xeon).", "r²SCAN relaxation of the stack in our DFT code, 10 runs (229 atoms): 220 to 817 s each on 16 vCPUs (AMD EPYC, Intel Xeon)."]}